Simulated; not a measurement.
{"formula": "Ra2EuBiO6", "space_group": "C2/m", "property": "refractive index and optical absorption", "method": {"name": "r²SCAN by independent particles, moved to HSE06's gap, without excitons, local fields, phonons or spin–orbit coupling", "program": "dft", "known_error": "We have no test on magnets, and in our tests on 54 other crystals with direct gaps over 1.2 eV, it missed the refractive index measured below the gap by 3% on average."}, "notes": ["Spin–orbit coupling, which is left out, splits a partly filled f shell, and may change the gap and this spectrum markedly.", "The onsets share the error of HSE06's gap. We have no test on trivalent europium, whose empty 4f level may set the gap, and in our tests on three chalcogenides of divalent europium, whose gaps start from 4f levels, HSE06 was 1 to 1.5 eV narrower than the measured gap.", "The remaining notes are on the crystal's structure and ground state.", "Nearly all the compounds of Ra from which the hull is built are copies of like elements' compounds, so a missing competing phase is likelier than usual.", "r²SCAN puts Eu's filled 4f levels too high, which narrows the gap of a compound of divalent Eu or closes it, and its volume can be 5% too small. It also binds trivalent Eu too weakly, by about 0.6 eV for each Eu atom beyond its usual error, in our test against measurement.", "Beside the open 4f shell of trivalent Ce, Eu or Yb, the gap in r²SCAN usually opens at the 4f levels, and was 4 to 8 times too narrow in our tests on five oxides.", "r²SCAN can choose the wrong magnetic order, or give one to a crystal that really has none."], "caution": "Some of these results are doubtful; see the notes after them.", "structure": {"cell": {"a": 10.738, "b": 6.181, "c": 6.205, "beta": 125.31}, "sites": [["Ra", "4i", 0.2498, 0, 0.7498], ["Eu", "2a", 0, 0, 0], ["Bi", "2d", 0, 0.5, 0.5], ["O", "4i", 0.2597, 0, 0.2418], ["O", "8j", 0.0089, 0.2593, 0.2688]], "relaxed_in": "r²SCAN", "starting_structure": "a guess, made by putting other elements into another crystal's structure, with its cell estimated from like compounds, by learned potentials and a fit to DFT's volumes"}, "values": {"refractive_index_at_long_wavelengths": 1.98, "electronic_permittivity": 3.92, "refractive_index_at_589_nm": 2.02, "refractive_index_at_589_nm_by_polarisation": {"at 39° from c": 2.01, "at 55° from c": 2.02, "at 43° from a": 2.04}, "birefringence_at_long_wavelengths": 0.019, "birefringence_at_589_nm": 0.029, "abbe_number": 28, "onset_of_direct_absorption_at_1_per_μm_eV": 3.36, "onset_above_band_gap_eV": 0.14, "onset_of_direct_absorption_at_10_per_μm_eV": 4.91, "direct_absorption_at_589_nm_per_μm": 0, "efficiency_of_an_ideal_solar_cell_0.5_μm_thick_by_direct_absorption_percent": 2.1}, "ground_state": {"method": "r²SCAN", "program": "dft", "energy_above_hull_meV_per_atom": 0, "magnetic_order": "antiferromagnetic", "kind_of_order_is_decided_in_this_method": false}, "notes_on_the_results": {"notes": ["Every transition is moved up by 2.85 eV, which makes the least direct gap 3.23 eV, as in HSE06. That is also its band gap.", "The transition across r²SCAN's least direct gap is forbidden or nearly so: its Kane energy 2|p|²/m is under 0.01 eV. No transition at that point up to 3.0 eV higher has a mean Kane energy of 1 eV.", "Some polarisation reaches 1 per μm at 3.25 eV, and at 3.48 eV all of them do, a spread of 0.23 eV. The first polarisation lies at 60° from c and the last at 33° from b, 88° apart.", "Up to 10 eV, the mean ε₂, smoothed by 0.1 eV, has peaks of 0.76 at 3.7 eV, 2.2 at 5.6 eV and 3.0 at 6.7 eV.", "The shift exceeds the gap that it corrects, so the strength of the absorption near the edge is uncertain. Where that absorption is strong, the index is uncertain too, even at long wavelengths. In a magnet one shift for all transitions is crude, and those within an ion's own shell, which colour many such crystals, are missing. Its magnetic order, with its orbitals, has less symmetry than the given structure, and so adds to any difference between polarisations. Domains, or warmth, would average that part out. With Bi, spin–orbit coupling could lower the edge by anything from almost nothing to about 1.2 eV, and no value from this spectrum is corrected for that. If p, d or f levels of Bi form a band edge, spin–orbit coupling mixes them, which can brighten a weak or forbidden transition, though not one that parity forbids, and can shrink the spread between polarisations. r²SCAN misplaces the f levels of Eu, so the transitions from or to them are unreliable.", "The remaining notes are on the crystal's structure and ground state.", "Its Eu has a moment of about 6 μB, which marks it as trivalent, or nearly so. The real trivalent ion has no moment in its ground state, since its orbital moment, which is left out here, cancels its spin. r²SCAN also puts its one empty majority-spin 4f level at or just above the Fermi level, which closes any real gap or makes it far too narrow.", "The magnetic order is undecided, since the lowest states are too close to rank with confidence.", "The gap depends on the order: in r²SCAN and on the same k-points, another state, with a net moment of 6.0 μB per formula unit, has a gap that is 0.10 eV narrower.", "In its magnetic order, a distortion strains the crystal by up to 0.3% and shifts atoms by up to 0.10 Å, which is averaged out in the structure that is given.", "The ground state's band edges weren't searched for again with spin–orbit coupling, so its gap with that may be too wide."]}, "run_times": {"this_property": ["HSE06 single point with band energies (40 atoms, 9 k-points, bands at 3 k-points, spin-polarised): 3.9 min on 32 vCPUs (Intel Xeon).", "r²SCAN single point with independent-particle optics, with its SCF unconverged, 2 runs (40 atoms, 96 k-points, spin-polarised): 15 min (1 k-point for the optics, 135 empty bands) and 18 min (223 empty bands) on 16 vCPUs (Intel Xeon).", "r²SCAN single point with independent-particle optics, 2 runs (40 atoms, 96 k-points, spin-polarised): 17 min (1 k-point for the optics, 135 empty bands) and 1.8 h (223 empty bands, k·p interpolation between the k-points) on 32 vCPUs.", "Together these used 79 vCPU-hours."]}}